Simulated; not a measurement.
{"formula": "Ti3Rh4Au", "space_group": "P4/mmm", "property": "Mössbauer parameters", "of": {"nucleus": "197Au"}, "method": {"name": "r²SCAN", "program": "dft", "known_error": "Those of linear gold(I) were 11 to 38% too small, and those of square-planar gold(III) up to 1.9 mm/s off, most of all where the measured one is near zero."}, "notes": ["Spin–orbit coupling is left out, which can move the gradients at and beside Au. In our tests it moved some heavy elements' by next to nothing, and Bi's in Bi₂Se₃ by over half."], "structure": {"cell": {"a": 4.226, "c": 6.68}, "sites": [["Ti", "1a", 0, 0, 0], ["Ti", "1b", 0, 0, 0.5], ["Ti", "1c", 0.5, 0.5, 0], ["Rh", "4i", 0, 0.5, 0.2253], ["Au", "1d", 0.5, 0.5, 0.5]], "relaxed_in": "r²SCAN", "starting_structure": "a calculated one from the Alexandria database"}, "values": {"sites": {"Au": {"isomer_shift_mm_per_s": null, "quadrupole_splitting_mm_per_s": -0.29, "Vzz_1e21_V_per_m2": -2.78, "asymmetry": 0, "Vzz_axis": "along c"}}}, "ground_state": {"method": "r²SCAN", "program": "dft", "energy_above_hull_meV_per_atom": 59, "magnetic_order": "none"}, "notes_on_the_results": {"notes": ["The parameters are for atoms at rest. Velocities are for the γ ray of 77.3 keV. The splitting has the sign of eQVzz, for the ground level's tabulated quadrupole moment Q of +547 mb (Stone, IAEA, INDC(NDS)-0833, 2021).", "At Au the isomer shift comes out as +2.42 mm/s.", "By Löwdin's projections in the DFT code, Au's d orbitals hold 9.63 electrons, and dxy + dx²−y² − (dxz + dyz)/2 − dz² is 0.00, with z along the axis of Vzz. These counts move charge from anions to cations, so they compare only between sites with like neighbours, and to about 0.03 electron. A positive imbalance makes Vzz more positive, but uneven p orbitals, which aren't counted, often outweigh it.", "The isomer shift is against a source in Pt, from the density at the nucleus by a straight line that is fitted to the measured shifts of 12 sites. It misses those by nearly a fifth of their range, so the shift isn't given as a value.", "The remaining notes are on the crystal's structure and ground state.", "Another structure of this formula, one built by analogy with a form of LiTi₃Rh₄, in space group R-3m, lies 38 meV per atom below the crystal."]}, "run_times": {"this_property": ["r²SCAN single point with electric field gradients (8 atoms, 3,200 k-points): 78 s on 4 vCPUs (Intel Xeon).", "r²SCAN single point with electric field gradients on a coarser k-mesh as a check (8 atoms, 1,536 k-points): 25 s on 4 vCPUs (Intel Xeon).", "r²SCAN single point (8 atoms, 720 k-points): 24 s on 4 vCPUs (AMD EPYC).", "Together these used 8.5 vCPU-minutes."]}}